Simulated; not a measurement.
{"formula": "Yb7Ni4Sn13", "space_group": "P4/m", "property": "Mössbauer parameters", "of": {"nucleus": "119Sn"}, "method": {"name": "r²SCAN", "program": "dft", "known_error": "In our tests its isomer shifts missed 27 measured ones by 0.12 mm/s on average, and its splittings were typically a quarter off, and too large for tin(II)."}, "notes": ["The parameters are for atoms at rest. Velocities are for the γ ray of 23.87 keV. The splitting has the sign of eQVzz, for the excited level's tabulated quadrupole moment Q of −132 mb (Stone, IAEA, INDC(NDS)-0833, 2021). A site's number counts its element's sites in the structure's order.", "The isomer shift is against CaSnO₃ or SnO₂, from the density at the nucleus by a straight line that is fitted to the measured shifts of 27 sites. How well it ranks similar crystals hasn't been tested.", "Spin–orbit coupling is left out, which can move the gradients at and beside Yb and Sn. In our tests it moved some heavy elements' by next to nothing, and Bi's in Bi₂Se₃ by over half.", "The remaining notes are on the crystal's structure and ground state.", "r²SCAN binds trivalent Yb too weakly, by about 0.6 eV for each Yb atom beyond its usual error, and divalent YbCl₂ by 0.4, in our tests against measurement. It also puts Yb's filled 4f levels too high, which narrows the gap of a compound of divalent Yb or closes it."], "caution": "The crystal's structure or ground state is in some doubt; see the notes after the results.", "values": {"sites": {"Sn1": {"isomer_shift_mm_per_s": 2.08, "quadrupole_splitting_mm_per_s": 1.94, "Vzz_1e21_V_per_m2": -23.3, "asymmetry": 0, "Vzz_axis": "along c"}, "Sn2": {"isomer_shift_mm_per_s": 1.9, "quadrupole_splitting_mm_per_s": 1.03, "Vzz_1e21_V_per_m2": -12.5, "asymmetry": 0.04, "Vzz_axis": "at right angles to c"}, "Sn3": {"isomer_shift_mm_per_s": 1.91, "quadrupole_splitting_mm_per_s": -1.29, "Vzz_1e21_V_per_m2": 14.6, "asymmetry": 0.65, "Vzz_axis": "at right angles to c"}, "Sn4": {"isomer_shift_mm_per_s": 2.1, "quadrupole_splitting_mm_per_s": -2.18, "Vzz_1e21_V_per_m2": 26.2, "asymmetry": 0.11, "Vzz_axis": "at right angles to c"}}, "mean_isomer_shift_mm_per_s": 1.98}, "structure": {"cell": {"a": 11.143, "c": 4.496}, "sites": [["Yb", "1a", 0, 0, 0], ["Yb", "2f", 0, 0.5, 0.5], ["Yb", "4k", 0.3276, 0.3396, 0.5], ["Ni", "4j", 0.1216, 0.7254, 0], ["Sn", "1c", 0.5, 0.5, 0], ["Sn", "4j", 0.1095, 0.2864, 0], ["Sn", "4j", 0.2151, 0.5204, 0], ["Sn", "4k", 0.0773, 0.8095, 0.5]], "relaxed_in": "r²SCAN", "starting_structure": "a calculated one from the Materials Project"}, "ground_state": {"method": "r²SCAN", "program": "dft", "energy_above_hull_meV_per_atom": 0, "magnetic_order": "none"}, "notes_on_the_results": {"notes": ["By Löwdin's projections, Sn1's valence shell holds 1.27 s and 2.61 p electrons, of which the p orbital along the axis of Vzz holds 1.09 electrons, and the two across it 0.76 each on average; Sn3's valence shell holds 1.24 s and 2.93 p electrons, of which the p orbital along the axis of Vzz holds 0.85 electrons, and the two across it 1.04 each on average; Sn4's valence shell holds 1.36 s and 2.68 p electrons, of which the p orbital along the axis of Vzz holds 0.71 electrons, and the two across it 0.98 each on average. These counts move charge from anions to cations, so they compare only between sites with like neighbours, and to about 0.03 electron. In our tests such counts followed large changes of a gradient, but not always those of about 10%. In a few test crystals an s electron was worth about +3.6 mm/s of shift, and a p electron −0.4.", "The remaining notes are on the crystal's structure and ground state.", "Spin–orbit coupling takes the ground state's density of states at the Fermi level from 0.71 to 2.30 per eV per atom. So large a change may come from a sharp peak, and is then unreliable."]}, "run_times": {"this_property": ["r²SCAN single point with electric field gradients, 2 runs (24 atoms): 2.0 min (192 k-points) and 3.2 min (324 k-points) on 16 vCPUs (Intel Xeon).", "r²SCAN single point (24 atoms, 192 k-points): 2.1 min on 16 vCPUs (Intel Xeon).", "Together these used 1.9 vCPU-hours."]}}